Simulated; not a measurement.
{"formula": "Li2Te", "space_group": "Fm-3m", "property": "relaxed structure and ground state", "method": {"name": "revPBE", "program": "dft", "in_general": "The crystal is relaxed with density functional theory in a plane-wave PAW code, using revPBE, a GGA functional, with spin. DFT starts from a learned potential's guess (PET-MAD or PET-OMat) where that lies near the starting structure, and from the starting structure too where the guess goes far. A few collinear magnetic orders are tried wherever a moment survives, and the relaxation keeps the starting symmetry unless such an order lowers it. All this is at 0 K, for perfectly ordered crystals, without zero-point energy, spin–orbit coupling, a Hubbard U or long-range dispersion forces.", "caveats": ["Spin–orbit coupling, which is left out, may narrow this gap. In our tests on 257 tellurides, pooled over methods from PBE and r²SCAN to hybrids and G₀W₀, it took 0.2 eV off the gap in the median, and up to 0.6."]}, "values": {"volume_Å3_per_atom": 23.93, "density_g_per_cm3": 3.27, "formation_energy_eV_per_atom": -1.042, "band_gap_eV": 2.65, "least_direct_gap_eV": 3.13, "magnetic_order": "none"}, "structure": {"cell": {"a": 6.597}, "sites": [["Li", "8c", 0.25, 0.25, 0.25], ["Te", "4a", 0, 0, 0]], "relaxed_in": "revPBE", "starting_structure": "a measured one from the Crystallography Open Database", "before_relaxation": {"space_group": "Fm-3m", "cell": {"a": 6.504}, "sites": [["Li", "8c", 0.25, 0.25, 0.25], ["Te", "4a", 0, 0, 0]]}}, "measured": ["Measured at an unlisted temperature: a = 6.504 Å (Zintl et al., Zeitschrift für Elektrochemie und angewandte physikalische Chemie 40, 588, 1934; COD 1010875). Cells that old were often given in kX units, and so may be 0.2% too short. The relaxed volume is 4.3% larger."], "notes_on_the_results": {"notes": ["Relaxed Li₂Te: space group Fm-3m, 3 atoms in the primitive cell, 23.93 Å³ per atom, 3.27 g/cm³", "Neighbours: Li has 4 Te at 2.86 Å [LiTe₄ tetrahedron]. Te has 8 Li at 2.86 Å [TeLi₈ cube]. The shortest Li–Li distance is 3.30 Å.", "Formation energy: −1.042 eV per atom, from bcc Li (space group Im-3m) and trigonal Te (space group P3_121).", "Magnetism: no moments survive from a start with parallel spins.", "Band gap (revPBE): 2.65 eV, indirect, from Γ to X. The least direct gap is 3.13 eV, at Γ. Spin–orbit coupling, which is left out, may narrow this gap. In our tests on 257 tellurides, pooled over methods from PBE and r²SCAN to hybrids and G₀W₀, it took 0.2 eV off the gap in the median, and up to 0.6."]}, "run_times": {"this_calculation": ["revPBE single point, 2 runs (3 atoms): 4 s (8×8×8 k-mesh) and 6 s (5×5×5 k-mesh, spin-polarised) on 4 vCPUs (Intel Xeon).", "revPBE relaxation (3 atoms, 5×5×5 k-mesh, 6 steps): 6 s on 4 vCPUs (Intel Xeon).", "revPBE single point with band energies, 3 runs (3 atoms, 5×5×5 k-mesh): from 3 s (bands at 11 k-points) to 4 s (bands at 6 k-points) on 4 vCPUs (AMD EPYC), summing to 11 s.", "Together these used 1.8 vCPU-minutes."]}}